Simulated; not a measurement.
{"formula": "Na6Ge2Se7", "space_group": "C2/c", "property": "spin–orbit splittings at the band edges", "method": {"name": "r²SCAN with spin–orbit coupling", "program": "dft", "known_error": "In our tests on 11 semiconductors with no atom heavier than tellurium, r²SCAN's split-off energies were typically 5% under the measured ones (in Carrier and Wei, arXiv:cond-mat/0403409), while its gaps are usually too narrow, and its spin splittings have had only one test against measurement (Sakano et al., arXiv:1205.3005)."}, "notes": ["The bands, and so the gap, were made self-consistent with spin–orbit coupling, with no atom moved.", "The crystal has an inversion, which with time reversal keeps every level twofold, so no band's spins are split.", "The remaining notes are on the crystal's structure and ground state.", "The gap in r²SCAN+rVV10 is typically 20 to 30% too narrow, by our tests."], "values": {"r²SCAN_gap_without_the_coupling_eV": 2.19, "r²SCAN_gap_with_the_coupling_eV": 2.14, "valence_top_at": "Γ", "conduction_bottom_at": "Γ", "valence_spin_splitting_meV": 0, "valence_spin_splitting_coefficient_α_eV_Å": 0, "conduction_spin_splitting_meV": 0, "conduction_spin_splitting_coefficient_α_eV_Å": 0}, "structure": {"cell": {"a": 9.359, "b": 10.889, "c": 15.703, "beta": 104.58}, "sites": [["Na", "4a", 0, 0, 0], ["Na", "4e", 0, 0.0804, 0.25], ["Na", "8f", 0.1198, 0.3551, 0.575], ["Na", "8f", 0.2256, 0.2218, 0.86], ["Ge", "8f", 0.158, 0.4175, 0.3625], ["Se", "4e", 0, 0.5404, 0.25], ["Se", "8f", 0.0493, 0.238, 0.397], ["Se", "8f", 0.1237, 0.127, 0.6789], ["Se", "8f", 0.196, 0.4328, 0.9744]], "relaxed_in": "r²SCAN+rVV10", "starting_structure": "a measured one from the Crystallography Open Database"}, "ground_state": {"method": "r²SCAN+rVV10", "program": "dft", "energy_above_hull_meV_per_atom": 0, "magnetic_order": "none"}, "notes_on_the_results": {"notes": ["Without the coupling, neither edge is a threefold level that lies clear of the other bands, so no split-off energy is given."]}, "run_times": {"this_property": ["r²SCAN single point (30 atoms, 18 k-points): 37 s on 4 vCPUs (Intel Xeon).", "r²SCAN single point (30 atoms, 60 k-points): 19 s on 16 vCPUs (AMD EPYC).", "r²SCAN single point with band energies, 2 runs (30 atoms, 18 k-points): 11 s (bands at 5 k-points) and 36 s (bands at 58 k-points) on 16 vCPUs (AMD EPYC).", "r²SCAN+SOC single point with band energies (30 atoms, 18 k-points, with a search for the band edges over many further k-points): 38 s on 16 vCPUs (AMD EPYC).", "Together these used 30 vCPU-minutes."]}}